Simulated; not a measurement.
{"film": "amorphous Ga–Zn oxide (Ga:Zn = 2:1)", "defect": "an oxygen vacancy", "method": "Plane-wave PAW DFT in VASP 6.6.1, with the potentials In_d, Ga_d_GW, Zn, O and H, at 450 eV, in a periodic amorphous cell of about 72 metal atoms, made self-consistent at the one k-point (¼, ¼, ¼). Each run begins with a rough one in PBEsol, which in a charged cell gives a BRMIX warning, as it starts from neutral atoms. Every run is a single point at a structure that r²SCAN relaxed in our DFT code, in a cell that a learned potential had quenched. A defect's structure is a minimum from a search about one site. It needn't be the lowest there, nor its charge the stable one. The cell has one defect for about 100 O, and a uniform background cancels any charge. Its O are matched to the perfect film's by the least movement, which also names any vacant site, and a distance from the defect is from the nearest of that site and its H. r²SCAN and LAK are meta-GGAs, and HSE06 is a screened hybrid. A quadrupole coupling, as NMR sees it, is C_Q = eQV_zz/h, where V_zz is the largest principal value in size of the electric field gradient at the nucleus, with the atoms at rest and no spin. η is that tensor's asymmetry, from 0 to 1, and near 1 the sign of C_Q means little. Q is 2.85783 for ²H, −25.58 for ¹⁷O, 772 for ¹¹⁵In, 107 for ⁷¹Ga and 122 for ⁶⁷Zn, in mb (Pyykkö, Mol. Phys. 116, 1328, 2018), the last good to 8%. The cores are frozen, so their polarisation is left out. The atoms described are any H, any hydroxyl's O, the nearest metal to any H on metal and, where electrons are trapped, the nearby metal or pair of metals whose spheres gain most s electrons in r²SCAN. Beside an H, those must also match the metals that hold the electrons in our DFT code. If that leaves no O or no metal, the most changed one is added, which is that within 4 Å whose 1s level the defect moves most, up or down. In, Ga and Zn count as bonded to O within 2.65, 2.35 and 2.5 Å, and to H within 2.45, 2.2 and 2.25, and H to O within 1.3.", "film's_making": "The film is modelled by 8 cubic, periodic and stoichiometric cells of 168 atoms, with no surface and no hydrogen of their own. A learned potential cooled each from a melt, at 10 K/ps from 1,900 to 700 K, at no pressure. r²SCAN relaxed the cells to zero pressure, though a cube keeps a shear stress of about 1 GPa, and aged them: it put a vacancy (neutral, and +2) or a proton at each O, or a hydride beside each metal atom, relaxed, undid that and relaxed again, and kept any form that was over 0.04 eV lower with no O–O or metal–metal bond. A wider search can still find lower ones. A sputtered or ALD film isn't made so, and its structure may differ.", "known_errors": "Against PySCF's r²SCAN with all electrons in 11 small molecules, the gradients at In, Ga and Zn were on average 10 to 12% too small with the usual potentials, and 2 to 4% with semicore ones, which free the next s and p shells. With either they were about 4% too small at O, and 3% too large at H. In four cells of amorphous InGaZnO₄, semicore potentials raised In's by 10%, Ga's by 9% and Zn's by 4%. No value here is corrected for that. In five defects' cells with the usual potentials, a cutoff of 600 eV or four k-points moved an element's in r²SCAN by under 1% on average. No larger cell was tried, and no second code has repeated a film.", "lab_check": "Against seven measured couplings of Zn, Ga and O in crystalline oxides and hydroxides, r²SCAN's median miss was 20%, which misses our bar of 15%, LAK's 20% and HSE06's 18%. r²SCAN's were 20 to 26% too small at three Ga, 43% at the one Zn, and up to 17% too large at three O. With semicore potentials, which we tried afterwards, its median miss was 18%. We found none at In or H, or in a film.", "series": "Quadrupole couplings: oxygen vacancies in amorphous Ga–Zn oxide (Ga:Zn = 2:1)", "cell": {"name": "cell 4, site 160", "atoms_with_no_defect": "Ga48 Zn24 O96", "side_Å": 12.8, "film's_density_g/cm³": 5.08}, "charge": "+2", "metals_about_the_vacant_site_in_the_perfect_film": "Ga2Zn", "atoms_within_4_Å_of_the_defect_or_described_below,_by_their_numbers_in_this_cell,_xyz_in_Å": "the vacant site: 0.00 0.00 0.00; Zn 52: -2.16 -0.39 0.10; O 149: -0.61 0.51 -2.06; Ga 5: 0.37 1.98 -1.75; O 101: -1.84 -0.71 1.97; O 157: 0.37 -2.56 1.04; O 142: -0.18 2.80 -0.15; O 110: 2.83 -0.78 0.86; O 158: 2.17 1.49 -1.58; O 122: -2.73 1.33 -0.52; O 79: -2.35 -2.07 -0.75; Ga 38: 1.82 -1.91 1.90; Ga 15: 1.09 3.06 1.27; O 127: 0.68 2.08 2.75; Zn 53: -1.27 -2.56 2.06; Ga 23: -2.07 2.90 0.17; O 97: 1.12 -0.95 3.30; Ga 29: -0.25 -0.02 -3.74; Ga 33: -1.50 -2.69 -2.21; Ga 28: 0.79 -3.73 -0.26; Zn 64: 3.49 -1.65 -0.90", "nuclei": [{"nucleus": "¹⁷O of atom 157", "is": "the most changed O within 4 Å", "neighbours_(and_how_many_O_each_metal_has)": "Ga at 1.80 Å (4 O), Ga at 1.81 Å (4 O), Zn at 1.94 Å (4 O)", "from_the_defect_Å": 2.79, "in_the_perfect_film": "Ga at 1.79 Å (4 O), Ga at 1.83 Å (4 O), Zn at 1.96 Å (4 O)", "moved_from_there_Å": 0.15, "in_the_perfect_film_in_r²SCAN": {"C_Q_MHz": 5.45, "η": 0.57}, "C_Q_MHz": {"r²SCAN": 4.88, "LAK": 4.45, "HSE06": 5.11}, "η": {"r²SCAN": 0.44, "LAK": 0.49, "HSE06": 0.43}}, {"nucleus": "⁶⁷Zn of atom 52", "is": "the most changed metal within 4 Å", "neighbours": "O at 1.89, 1.91 and 1.92 Å; nearest metal Zn at 3.05 Å", "from_the_defect_Å": 2.2, "in_the_perfect_film": "O at 1.93, 1.93, 1.96 and 2.05 Å; nearest metal Zn at 3.01 Å", "moved_from_there_Å": 0.19, "in_the_perfect_film_in_r²SCAN": {"C_Q_MHz": 17.1, "η": 0.27}, "C_Q_MHz": {"r²SCAN": 47.3, "LAK": 48.4, "HSE06": 47.9}, "η": {"r²SCAN": 0.14, "LAK": 0.14, "HSE06": 0.15}}], "other_atoms_within_4_Å": {"columns": "the atom (and its neighbours), its distance from the defect in Å, C_Q in MHz in the perfect film in r²SCAN, the same here in r²SCAN, LAK and HSE06, and η here in r²SCAN", "rows": ["O 149 (Ga2) 2.21 4.45 4.75 4.35 4.97 0.52", "Ga 5 (4 O) 2.67 -23.5 -14.5 -14.4 -15.2 0.76", "O 101 (GaZn2) 2.78 5.20 5.09 4.74 5.23 0.64", "O 142 (Ga3) 2.81 4.88 6.06 5.66 6.27 0.28", "O 110 (Ga2Zn) 3.06 5.22 4.76 4.55 4.84 0.35", "O 158 (Ga3) 3.07 5.99 5.03 4.70 5.16 0.17", "O 122 (Ga2Zn) 3.08 6.25 6.59 6.23 6.75 0.28", "O 79 (GaZn2) 3.22 5.44 5.70 5.36 5.86 0.45", "Ga 38 (4 O) 3.25 11.2 18.1 18.0 18.8 0.68", "Ga 15 (4 O) 3.49 17.2 14.7 14.7 15.2 0.92", "O 127 (Ga2Zn) 3.51 5.24 4.86 4.44 5.09 0.75", "Zn 53 (4 O) 3.52 8.8 -10.6 -10.7 -11.0 0.75", "Ga 23 (4 O) 3.56 9.9 -12.0 -11.9 -12.4 0.74", "O 97 (Ga3) 3.61 6.18 6.01 5.65 6.19 0.55", "Ga 29 (4 O) 3.75 18.2 -13.6 -13.6 -14.4 0.84", "Ga 33 (4 O) 3.79 -31.1 22.4 22.2 23.1 0.86", "Ga 28 (4 O) 3.82 11.6 -10.7 -10.7 -11.2 0.86", "Zn 64 (4 O) 3.96 29.8 29.3 29.7 29.7 0.94"]}, "run_times": ["r²SCAN ground state, with core levels and field gradients, in VASP, 2 runs (167 to 168 atoms): 494 to 762 s each on 16 vCPUs (AMD EPYC, Intel Xeon).", "LAK ground state, with core levels and field gradients, in VASP (167 atoms): 608 s on 16 vCPUs (AMD EPYC).", "HSE06 ground state, with core levels and field gradients, in VASP (167 atoms): 3,163 s on 16 vCPUs (AMD EPYC)."]}